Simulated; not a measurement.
{"formula": "NaBrO3", "space_group": "P2_13", "property": "band gap", "method": {"name": "HSE06, without phonons or spin–orbit coupling, but for the values that name the coupling", "program": "dft"}, "notes": ["HSE06's band edges were sought on its k-mesh, at points where the ground state's bands lie at or near their edges, and where its own levels pointed to a narrower gap. So a place that symmetry doesn't fix is usually taken from those bands, and is only rough.", "Coordinates of k are in the reciprocal axes of the conventional cell."], "structure": {"cell": {"a": 6.671}, "sites": [["Na", "4a", 0.0774, 0.0774, 0.0774], ["Br", "4a", 0.4039, 0.4039, 0.4039], ["O", "12b", 0.0058, 0.2147, 0.4017]], "relaxed_in": "r²SCAN", "starting_structure": "a measured one from the Crystallography Open Database"}, "values": {"band_gap_eV": 6.35, "gap_type": "direct", "valence_top_at": "near k = (0.4, 0, 0)", "conduction_bottom_at": "near k = (0.4, 0, 0)", "least_direct_gap_eV": 6.35, "band_gap_with_spin_orbit_eV": 6.29}, "measured": ["Measured: optical gap 4.85 eV (single crystal, fundamental absorption, indirect transitions, optical absorption)."], "ground_state": {"method": "r²SCAN", "program": "dft", "energy_above_hull_meV_per_atom": 127, "band_gap_eV": 5.19, "magnetic_order": "none"}, "notes_on_the_results": {"notes": ["The gap with spin–orbit coupling is HSE06's, less the 0.06 eV that the coupling takes from the gap in r²SCAN on this structure."], "on_the_method": {"known_error": "In our tests on 19 crystals other than halides to which it gave over 6 eV, HSE06 missed the measured gap, mostly an edge of absorption, by 0.65 eV on average, and was usually too narrow."}}, "run_times": {"this_property": ["HSE06 single point with band energies (20 atoms, 3×3×3 k-mesh, bands at 6 k-points): 32 s on 16 vCPUs (AMD EPYC).", "r²SCAN+SOC single point with band energies (20 atoms, 32 k-points, with a search for the band edges over many further k-points): 35 s on 16 vCPUs (Intel Xeon).", "Together these used 18 vCPU-minutes.", "Of these, the runs added for a study of the band edges with spin–orbit coupling (methods run: r²SCAN+SOC) used 9.3 vCPU-minutes.", "A calculation may also rest on runs that weren't added for it."]}}